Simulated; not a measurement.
{"formula": "Be2(BO3)(OH)·H2O", "space_group": "P1", "property": "Raman spectrum", "method": {"name": "harmonic modes at Γ, from force constants by displacements in r²SCAN+rVV10, and Born charges and Raman tensors by perturbation theory in r²SCAN, with Placzek's formula for a powder's areas at 532 nm and 300 K, off resonance", "program": "The DFT code, with our own scripts for the modes, their symmetries and their areas", "known_error": "In our tests on 40 insulators, half of 110 measured Raman lines were met within 1.4%, and nine in ten within 7%; the line of largest area was the one that is measured strongest in 8 of 10 crystals (whose spectra we took from memory), and no efficiency was set against a measured one."}, "notes": ["Strongest means of largest area. Widths aren't calculated, and a narrow line may stand taller.", "Only a few kinds of bond are examined in naming a mode's motion, so it may also stretch others.", "The remaining notes are on the crystal's structure and ground state.", "The gap in r²SCAN+rVV10 is typically 20 to 30% too narrow, by our tests."], "caution": "Some of these results are doubtful; see the notes after them.", "structure": {"cell": {"a": 4.413, "b": 4.427, "c": 5.241, "alpha": 91.36, "beta": 91.08, "gamma": 119.84}, "sites": [["Be", "1a", 0, 0, 0], ["Be", "1a", 0.3391, 0.678, 0.2064], ["H", "1a", 0.1253, 0.8639, 0.6099], ["H", "1a", 0.2359, 0.4684, 0.583], ["H", "1a", 0.7478, 0.8681, 0.6072], ["B", "1a", 0.6704, 0.3404, 0.0981], ["O", "1a", 0.3456, 0.6987, 0.5123], ["O", "1a", 0.3617, 0.0321, 0.1011], ["O", "1a", 0.6708, 0.6499, 0.101], ["O", "1a", 0.9797, 0.3398, 0.0917], ["O", "1a", 0.9941, 0.9798, 0.6845]], "relaxed_in": "r²SCAN+rVV10", "starting_structure": "a calculated one from the Open Quantum Materials Database"}, "values": {"lines_allowed_by_symmetry": 30, "strongest_line_cm-1": 3615, "strongest_line_percent_of_area": 29, "strongest_line_efficiency_1e-9_per_cm_per_sr": 28, "total_efficiency_1e-9_per_cm_per_sr": 97, "lines": [{"frequency_cm-1": 130, "symmetry": "A", "area_percent_of_strongest": 8, "kinetic_energy_and_motion": "O 89%"}, {"frequency_cm-1": 142, "symmetry": "A", "area_percent_of_strongest": 4, "kinetic_energy_and_motion": "O 90%"}, {"frequency_cm-1": 256, "symmetry": "A", "area_percent_of_strongest": 22, "kinetic_energy_and_motion": "O 87%"}, {"frequency_cm-1": 300, "symmetry": "A", "area_percent_of_strongest": 10, "kinetic_energy_and_motion": "O 91%"}, {"frequency_cm-1": 345, "symmetry": "A", "area_percent_of_strongest": 6, "kinetic_energy_and_motion": "O 90%; turns BO₃ groups"}, {"frequency_cm-1": 360, "symmetry": "A", "area_percent_of_strongest": 8, "kinetic_energy_and_motion": "O 91%"}, {"frequency_cm-1": 389, "symmetry": "A", "area_percent_of_strongest": "<1", "kinetic_energy_and_motion": "O 77%"}, {"frequency_cm-1": 409, "symmetry": "A", "area_percent_of_strongest": 7, "kinetic_energy_and_motion": "O 76%, Be 18%"}, {"frequency_cm-1": 596, "symmetry": "A", "area_percent_of_strongest": "<1", "kinetic_energy_and_motion": "O 80%, B 18%; turns BO₃ groups"}, {"frequency_cm-1": 653, "symmetry": "A", "area_percent_of_strongest": 2, "kinetic_energy_and_motion": "Be 56%, O 27%"}, {"frequency_cm-1": 667, "symmetry": "A", "area_percent_of_strongest": 2, "kinetic_energy_and_motion": "Be 61%, O 30%"}, {"frequency_cm-1": 683, "symmetry": "A", "area_percent_of_strongest": 2, "kinetic_energy_and_motion": "H 81%"}, {"frequency_cm-1": 690, "symmetry": "A", "area_percent_of_strongest": 1, "kinetic_energy_and_motion": "B 33%, Be 31%, O 22%"}, {"frequency_cm-1": 750, "symmetry": "A", "area_percent_of_strongest": "<1", "kinetic_energy_and_motion": "Be 57%, O 27%; stretches Be–O"}, {"frequency_cm-1": 765, "symmetry": "A", "area_percent_of_strongest": "<1", "kinetic_energy_and_motion": "Be 72%, O 24%; stretches Be–O"}, {"frequency_cm-1": 779, "symmetry": "A", "area_percent_of_strongest": "<1", "kinetic_energy_and_motion": "Be 41%, O 40%, B 18%; stretches Be–O"}, {"frequency_cm-1": 817, "symmetry": "A", "area_percent_of_strongest": 3, "kinetic_energy_and_motion": "Be 70%, O 26%; stretches Be–O"}, {"frequency_cm-1": 827, "symmetry": "A", "area_percent_of_strongest": "<1", "kinetic_energy_and_motion": "O 60%, Be 38%; stretches Be–O"}, {"frequency_cm-1": 833, "symmetry": "A", "area_percent_of_strongest": "<1", "kinetic_energy_and_motion": "O 56%, Be 40%; stretches Be–O"}, {"frequency_cm-1": 922, "symmetry": "A", "area_percent_of_strongest": "<1", "kinetic_energy_and_motion": "H 71%, Be 20%; turns OH groups"}, {"frequency_cm-1": 1000, "symmetry": "A", "area_percent_of_strongest": 23, "kinetic_energy_and_motion": "O 96%; stretches B–O symmetrically"}, {"frequency_cm-1": 1012, "symmetry": "A", "area_percent_of_strongest": "<1", "kinetic_energy_and_motion": "H 87%; turns H₂O groups"}, {"frequency_cm-1": 1149, "symmetry": "A", "area_percent_of_strongest": 3, "kinetic_energy_and_motion": "H 92%; turns H₂O groups"}, {"frequency_cm-1": 1224, "symmetry": "A", "area_percent_of_strongest": 3, "kinetic_energy_and_motion": "H 97%; turns H₂O groups"}, {"frequency_cm-1": 1320, "symmetry": "A", "area_percent_of_strongest": "<1", "kinetic_energy_and_motion": "B 73%, O 25%; stretches B–O antisymmetrically"}, {"frequency_cm-1": 1325, "symmetry": "A", "area_percent_of_strongest": "<1", "kinetic_energy_and_motion": "B 73%, O 25%; stretches B–O antisymmetrically"}, {"frequency_cm-1": 1653, "symmetry": "A", "area_percent_of_strongest": 1, "kinetic_energy_and_motion": "H 95%; bends H₂O groups"}, {"frequency_cm-1": 2543, "symmetry": "A", "area_percent_of_strongest": 55, "kinetic_energy_and_motion": "H 89%; stretches O–H antisymmetrically"}, {"frequency_cm-1": 2817, "symmetry": "A", "area_percent_of_strongest": 79, "kinetic_energy_and_motion": "H 95%; stretches O–H symmetrically"}, {"frequency_cm-1": 3615, "symmetry": "A", "area_percent_of_strongest": 100, "kinetic_energy_and_motion": "H 94%; stretches O–H"}], "optical_modes_by_where_symmetry_allows_them": {"Raman and infrared": "30A"}, "mean_electronic_permittivity": 2.42}, "ground_state": {"method": "r²SCAN+rVV10", "program": "dft", "energy_above_hull_meV_per_atom": 0, "magnetic_order": "none"}, "notes_on_the_results": {"notes": ["The line at 2817 cm⁻¹ is 79% as strong as the strongest, so the calculation's error could make them change places.", "In the vibration at 3615 cm⁻¹, with the largest move of an atom taken as 0.1 Å, the first-order changes of length include −0.01 to +0.11 Å for O–H (0.97 to 1.02 Å long, and changing most at 0.97).", "For the three strongest lines, the sites with at least 15% of the kinetic energy are: H2 (93%) in the A line at 3615 cm⁻¹; H3 (72%) and H1 (22%) in the A line at 2817 cm⁻¹; H1 (70%) and H3 (19%) in the A line at 2543 cm⁻¹. An element's sites are numbered in the structure's order.", "Polar modes are given at their transverse frequencies, with only the Raman area that is scattered within about 15 cm⁻¹ of those. Their longitudinal and oblique waves scatter at other frequencies, up to 3634 cm⁻¹, and are left out of the lines, the total and the shares.", "A separate calculation of its harmonic spectrum, by frozen waves, found no imaginary mode at its own wavevectors."]}, "run_times": {"this_property": ["r²SCAN+rVV10 finite-difference Γ-point phonons with their ground state (11 atoms, 120 k-points): 58 s on 16 vCPUs (AMD EPYC).", "r²SCAN DFPT permittivity and Born charges with their ground state (11 atoms, 120 k-points, further k-points of its own for the field's response): 8 s on 16 vCPUs (AMD EPYC).", "r²SCAN DFPT Raman tensors and χ⁽²⁾ with their ground state (11 atoms, 48 k-points, 100-point k-mesh for the density and further k-points of its own for the field's response): 24 s on 16 vCPUs (AMD EPYC).", "Together these used 24 vCPU-minutes."]}}